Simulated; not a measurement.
{"formula": "RbK2MnH6", "space_group": "Fm-3m", "property": "effective masses", "method": {"name": "r²SCAN without spin–orbit coupling or phonons, as the bare bands' conductivity masses, averaged over each edge's carriers at 300 K", "program": "The DFT code and BoltzTraP2 26.3.1", "known_error": "We have no test on magnets or on bands as narrow as its holes', whose masses depend strongly on the functional, and whose real carriers often hop as small polarons."}, "notes": ["The distance to the next band is the least at one k-point, among the states within 0.1 eV of the edge.", "The masses are averaged over magnetic domains.", "The moments are held in their order, which a real crystal may have lost at 300 K. Another order, even of nearly the same energy, can halve or double a heavy mass.", "The remaining notes are on the crystal's structure and ground state.", "r²SCAN can choose the wrong magnetic order, or give one to a crystal that really has none."], "caution": "Some of these results are doubtful; see the notes after them.", "structure": {"cell": {"a": 8.527}, "sites": [["Rb", "4a", 0, 0, 0], ["K", "8c", 0.25, 0.25, 0.25], ["Mn", "4b", 0.5, 0.5, 0.5], ["H", "24e", 0.3058, 0, 0]], "relaxed_in": "r²SCAN", "starting_structure": "a calculated one from the Alexandria database"}, "values": {"electron_mass_mₑ": 1.5, "electron_density_of_states_mass_mₑ": 2.1, "effective_density_of_conduction_states_at_300_K_per_cm3": 7.8e+19, "distance_to_the_next_conduction_band_of_its_spin_eV": 0.0, "hole_mass_mₑ": 9.4, "hole_density_of_states_mass_mₑ": 9.3, "effective_density_of_valence_states_at_300_K_per_cm3": 7.2e+20, "distance_to_the_next_valence_band_of_its_spin_eV": 1.37}, "ground_state": {"method": "r²SCAN", "program": "dft", "energy_above_hull_meV_per_atom": 35, "magnetic_order": "antiferromagnetic", "kind_of_order_is_decided_in_this_method": false}, "notes_on_the_results": {"notes": ["Two bands of one spin meet at the conduction bottom, to within 5 meV.", "The gap of these bands, 0.61 eV, is well under HSE06's, 2.37, but HSE06 can overstate the gaps of such compounds, so either may be the nearer.", "The magnetic cell is twice as large as the crystal's primitive cell. That folds the bands, so the next band can be the same one, brought from another wavevector.", "The remaining notes are on the crystal's structure and ground state.", "The magnetic order is undecided, since the lowest states are too close to rank with confidence.", "The gap depends on the order: in r²SCAN and on the same k-points, another state, with a net moment of 2.0 μB per formula unit, has a gap that is 0.29 eV narrower.", "In its magnetic order, a distortion strains the crystal by up to 0.4% and shifts atoms by up to 0.01 Å, which is averaged out in the structure that is given.", "Without a U, the gap in r²SCAN of a compound with moments on an open d shell can be several times too narrow."]}, "run_times": {"this_property": ["r²SCAN single point with band energies, 5 runs (20 atoms, 108 k-points, spin-polarised): from 13 s (bands at 22 k-points) to 44 s (bands at 320 k-points) on 16 vCPUs, summing to 1.9 min.", "BoltzTraP2, band interpolation and Boltzmann transport (20 atoms, 8 bands, 186 irreducible k-points): 5 s on 4 vCPUs (AMD EPYC).", "Together these used 31 vCPU-minutes."]}}